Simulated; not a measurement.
{"formula": "Sr4BiI5", "space_group": "C2/m", "property": "point defect", "of": {"defect": "interstitial H"}, "method": {"name": "r²SCAN+rVV10 supercell at one k-point, searched from several starting structures in PBEsol, corrected for its size, and set against HSE06's band edges", "program": "VASP 6.6.1, with our DFT code for the band edges and the permittivity, and pydefect 0.10.1 for the correction", "known_error": "Hydrogen's levels were 0.07 eV from measured ones on average in eight semiconductors; formation energies were 0.5 eV off for Schottky and Frenkel pairs, nearly all in halides, and a like calculation of neutral oxygen vacancies was 0.8 eV off."}, "notes": ["Charges from +1 to −1 were calculated, in a supercell of 50 atoms whose images lie 12.5 Å apart. There, at one mean-value k-point, away from Γ, VASP relaxed twelve defect structures with PBEsol, and then, with r²SCAN+rVV10, the best at each charge that the defect held. A relaxation stops, often at its first step in the second functional, once it is predicted to gain under 4 meV more in the first or 8 meV in the second, and that gain is counted. One that runs out of steps may have up to 50 meV left. The size correction (after Kumagai and Oba) uses a static permittivity of 6.2 to 8.0 by axis.", "H₂ is taken as no richer than at 1000 K and 1 bar, and all else is at 0 K. Steam and hydrogen's other gaseous compounds are counted only as solids at 0 K, so in a crystal that hydrogen reduces easily the true formation energy is higher.", "Only its likeliest places were calculated, so a lower one may have been missed. Only the nearest neighbours are listed, so longer bonds may be left out.", "The remaining notes are on the crystal's structure and ground state.", "Without spin–orbit coupling, the gap in r²SCAN+rVV10 of a compound of Pb, Bi or Po can be far wider than the real one, as it is in PbTe and Bi₂Te₃.", "With spin–orbit coupling a gap in r²SCAN+rVV10 is usually too narrow, so it needn't be nearer the real one than the gap without."], "caution": "Some of these results are doubtful; see the notes after them.", "structure": {"cell": {"a": 20.584, "b": 4.78, "c": 9.294, "beta": 106.03}, "sites": [["Sr", "4i", 0.1651, 0, 0.1063], ["Sr", "4i", 0.4955, 0, 0.7559], ["Bi", "2a", 0, 0, 0], ["I", "2c", 0, 0, 0.5], ["I", "4i", 0.3322, 0, 0.1509], ["I", "4i", 0.3278, 0, 0.6485]], "relaxed_in": "r²SCAN+rVV10", "starting_structure": "a calculated one from the Open Quantum Materials Database"}, "values": {"host_band_gap_eV": 1.99, "stable_charges": [1, -1], "further_charges_may_be_stable": true, "transition_levels": [{"charges": "+1/-1", "above_valence_band_eV": 0.62, "below_conduction_band_eV": 1.37}], "formation_energy_with_fermi_level_at_valence_band_top_eV": {"+1": 0.93, "-1": 2.17}, "formation_energy_with_fermi_level_in_mid_gap_eV": 1.17, "growth_for_these_energies": {"favours_the_defect": "most", "chemical_potentials_from_elements_at_0_K_eV": {"H": -0.71}, "in_equilibrium_with": ["H₂ gas at 1000 K and 1 bar"]}}, "ground_state": {"method": "r²SCAN+rVV10", "program": "our DFT code", "energy_above_hull_meV_per_atom": 7, "magnetic_order": "none"}, "repeats": [{"of": "the study of a defect", "report": ["With r²SCAN+rVV10, our DFT code recomputed the charge states that are stable or nearly so, on VASP's structures, with its own PAW files and elemental energies. The conditions of growth, the permittivity and HSE06's shift of the band edges weren't recomputed. Our DFT code's orbitals weren't examined, so VASP's runs decide which states count, and which of them move with a band edge. VASP's values are in brackets. Counting from the valence-band top, it has (+1/−1) at 0.65 eV (0.62 eV). The defect's formation energy in mid-gap is 1.21 eV (1.17 eV), and its cost as H⁺ at the valence-band top is 0.91 eV (0.93 eV), and its emission peaks at 1.11 eV (1.12 eV). The band is 0.32 eV wide (0.31 eV) at 300 K, but that keeps the phonons' energy from VASP's forces. The light is that of the transition that was picked from VASP's levels, and its relaxation is 0.35 eV (0.33 eV).", "The light's figures are only for information in both codes.", "The repeat doesn't remove any doubt that the notes give."], "run_times": {"this_calculation": ["Our DFT code, r²SCAN+rVV10 single point, 4 runs (1 k-point): from 51 s (50 atoms) to 98 s (51 atoms, charged cell) on 4 vCPUs (Intel Xeon), summing to 5.1 min.", "Our DFT code, r²SCAN+rVV10 single point (51 atoms, 1 k-point, spin-polarised): 34 s on 16 vCPUs (Intel Xeon).", "pydefect, finite-size charge corrections, 3 runs: 2 to 3 s each on 4 vCPUs (Intel Xeon), summing to 7 s.", "Our DFT code, r²SCAN+rVV10 single point with band energies, 2 runs (10 atoms, 48 k-points): 32 s (bands at 4 k-points) and 41 s (bands at 15 k-points) on 4 vCPUs (Intel Xeon).", "Our DFT code, r²SCAN+rVV10 single point with band energies (10 atoms, 48 k-points, bands at 26 k-points): 10 s on 16 vCPUs (Intel Xeon).", "Together these used 37 vCPU-minutes."]}}], "notes_on_the_results": {"notes": ["Aligned by the mean electrostatic potential, HSE06's valence-band top lies 0.19 eV below r²SCAN+rVV10's, and its conduction-band bottom 0.18 eV above r²SCAN+rVV10's, whose gap is 1.61 eV with the supercell's settings. These values leave out spin–orbit coupling, which narrows the ground state's gap by 0.28 eV. Unless it is said below, a deep level stays put while those edges move, so its depth changes by that edge's shift.", "The level (+1/−1) takes more than one electron at once, but there the charge 0 lies 0.09 eV higher with its hole self-trapped (and its self-interaction taken out), so near that a negative U isn't shown.", "At a charge of +1, it has 1 Bi at 1.86 Å. At a charge of −1, it has 3 Sr at 2.44 to 2.48 Å.", "The following capture's numbers are only for information, and aren't settled, since one of its two states is never stable. At a charge of 0 the defect can capture an electron from the conduction-band bottom, which frees 1.46 eV. The atoms then move, by 5.0 amu^½ Å in mass-weighted distance, and give 0.33 eV to phonons, so the emission peaks at 1.12 eV. Of that relaxation, 0.13 eV is the correction for the cell's size, mostly for the ions' polarisation beyond it. The motion and its forces are only those within the cell. By the forces that set off that motion, the phonons' mean energy is 14 meV, and so the Huang–Rhys factor is 24. That makes the band 0.16 eV wide at half its height in the cold, and 0.31 eV at 300 K. The two states' parabolas cross 0.95 eV up, which is the classical barrier to capture without light. Any error in HSE06's gap passes into these energies. This capture is at the level (0/−1), 0.53 eV above the valence-band top and 1.46 eV below the conduction-band bottom. That isn't among the levels above, since the state at a charge of 0 misses being stable by 0.09 eV where it comes nearest. In that state the hole traps itself. It is shared by two Bi, which close from 4.68 to 4.42 Å and hold 36% and 31% of its orbital.", "With the Fermi level at the valence-band top, the formation energy is 1.64 eV at a charge of 0. By these runs that charge is never stable."]}, "run_times": {"this_property": ["Our DFT code, r²SCAN single point, 2 runs (10 atoms): 7 s (24 k-points) and 32 s (96 k-points) on 4 vCPUs.", "Our DFT code, r²SCAN single point with band energies (10 atoms, 24 k-points, bands at 74 k-points): 14 s on 16 vCPUs (Intel Xeon).", "Our DFT code, r²SCAN single point with band energies, 2 runs (10 atoms): 13 s (48 k-points, bands at 4 k-points) and 30 s (24 k-points, bands at 37 k-points) on 4 vCPUs (Intel Xeon).", "Our DFT code, HSE06 single point with band energies (10 atoms, 30 k-points, bands at 2 k-points): 2.5 min on 16 vCPUs (Intel Xeon).", "Our DFT code, r²SCAN DFPT Γ-point phonons, permittivity and Born charges with their ground state (10 atoms, 36 k-points, further k-points of its own for the field's response): 2.2 min on 16 vCPUs (Intel Xeon).", "pydefect, finite-size charge corrections, 18 runs: 2 to 3 s each on 4 vCPUs, summing to 39 s.", "Its runs, timed or not, include those on the perfect crystal, and any on an element, but not those behind its hull of competing phases."]}}